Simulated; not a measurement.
{"formula": "InP3", "space_group": "R-3m", "property": "Seebeck coefficient against doping and temperature", "of": {"carriers": "holes"}, "method": {"name": "Boltzmann equation at a constant relaxation time, on HSE06's bands with spin–orbit coupling, as our own script fitted them to its levels and r²SCAN's", "program": "The DFT code and BoltzTraP2 26.3.1", "known_error": "In our tests on five undoped semimetals at 300 K, it had the wrong sign in two, and missed the measured coefficients by 8 to 79 μV/K, while it gave another, Fe₂VAl, a false gap of about 1 eV. In later tests with the DFT code on ScAs and WSi₂, whose bands overlap by over 1 eV, it had the right signs, and missed their small coefficients by up to 7 μV/K. Our only test on a doped crystal whose bands overlap by over 0.1 eV in r²SCAN was Cu₃SbSe₄, which is really a semiconductor, and there it missed measured coefficients by up to 370 μV/K."}, "notes": ["Each mass is that of one parabolic band with as many holes and the same conductivity or Seebeck coefficient. Those are of the holes alone, and count the undoped crystal's own among them.", "The values without an axis are for grains of all orientations side by side.", "While one sign of carrier conducts, the coefficient depends on how the relaxation time changes with energy, and not on its length. The second set of values has scattering in proportion to the density of states, which in doped crystals missed measurements by more, nearly always falling short, and sometimes had the wrong sign. Among undoped semimetals it had the measured sign in CoSi, NbP, NbAs, TaAs and ScAs, but on r²SCAN's bands not in Fe₂VAl.", "Doping only moves the Fermi level in the static crystal's bands, which is crude at 10²¹ per cm³. Phonon drag and polarons are left out, and whether the crystal can be so doped or so heated isn't calculated."], "caution": "Some of these results are doubtful; see the notes after them.", "values": {"net_doping_per_cm3": [1e+18, 1e+19, 1e+20, 1e+21], "seebeck_coefficient_microvolt_per_K": {"300 K": [6, 6, 8, 28], "600 K": [14, 15, 20, 46], "900 K": [20, 20, 27, 61]}, "seebeck_coefficient_with_scattering_by_density_of_states_microvolt_per_K": {"300 K": [-25, -26, -29, -2], "600 K": [-55, -55, -55, -28], "900 K": [-73, -73, -74, -54]}, "seebeck_coefficient_by_axis_microvolt_per_K": {"a": {"300 K": [5, 5, 9, 33], "600 K": [14, 14, 21, 53], "900 K": [19, 20, 29, 68]}, "c": {"300 K": [8, 8, 8, 18], "600 K": [15, 16, 18, 33], "900 K": [20, 20, 24, 47]}}, "conductivity_over_relaxation_time_1e18_per_ohm_m_s": {"300 K": [50, 50, 51, 77], "600 K": [52, 52, 53, 77], "900 K": [54, 54, 56, 77]}, "conductivity_over_relaxation_time_by_axis_1e18_per_ohm_m_s": {"a": {"300 K": [46, 46, 47, 76], "600 K": [48, 49, 50, 77], "900 K": [52, 52, 53, 77]}, "c": {"300 K": [58, 58, 60, 77], "600 K": [58, 58, 59, 77], "900 K": [59, 59, 60, 78]}}, "undoped_seebeck_coefficient_microvolt_per_K": {"300 K": 6, "600 K": 14, "900 K": 19}, "undoped_seebeck_coefficient_with_scattering_by_density_of_states_microvolt_per_K": {"300 K": -25, "600 K": -55, "900 K": -73}, "undoped_seebeck_coefficient_by_axis_microvolt_per_K": {"a": {"300 K": 5, "600 K": 14, "900 K": 19}, "c": {"300 K": 8, "600 K": 15, "900 K": 20}}, "undoped_conductivity_over_relaxation_time_1e18_per_ohm_m_s": {"300 K": 50, "600 K": 52, "900 K": 54}, "undoped_conductivity_over_relaxation_time_by_axis_1e18_per_ohm_m_s": {"a": {"300 K": 46, "600 K": 48, "900 K": 52}, "c": {"300 K": 58, "600 K": 58, "900 K": 59}}, "undoped_carriers_of_each_sign_per_cm3": {"300 K": 2.5e+20, "600 K": 2.7e+20, "900 K": 3e+20}, "fermi_level_below_the_valence_band_top_eV": {"300 K": [0.19, 0.19, 0.22, 0.37], "600 K": [0.18, 0.18, 0.2, 0.36], "900 K": [0.15, 0.15, 0.18, 0.34]}, "conductivity_mass_in_electron_masses": {"300 K": [0.5, 0.51, 0.53, 0.58], "600 K": [0.53, 0.53, 0.54, 0.6], "900 K": [0.56, 0.56, 0.57, 0.62]}, "seebeck_mass_in_electron_masses": {"300 K": [0.76, 0.77, 0.89, 1.8], "600 K": [1.0, 1.0, 1.1, 1.7], "900 K": [1.2, 1.2, 1.3, 1.7]}, "highest_power_factor_over_relaxation_time_1e10_W_per_m_K2_s": {"300 K": 5.9, "600 K": 17, "900 K": 28}, "doping_at_that_power_factor_per_cm3": {"300 K": 1e+21, "600 K": 1e+21, "900 K": 1e+21}, "seebeck_coefficient_at_that_power_factor_microvolt_per_K": {"300 K": 28, "600 K": 46, "900 K": 61}, "overlap_of_these_bands_eV": 0.84}, "structure": {"cell": {"a": 7.487, "c": 10.077}, "sites": [["In", "6c", 0, 0, 0.2284], ["P", "18h", 0.1488, 0.8512, 0.553]], "relaxed_in": "r²SCAN", "starting_structure": "a measured one from the Crystallography Open Database"}, "ground_state": {"method": "r²SCAN", "program": "dft", "energy_above_hull_meV_per_atom": 44, "magnetic_order": "none"}, "notes_on_the_results": {"notes": ["The bands are r²SCAN's, corrected by a fit to HSE06's own levels at 50 k-points. Near the edges the fit misses a point that is left out of it by about 7 meV, on average.", "The bands have an overlap of 0.84 eV, against an overlap of 0.92 eV in r²SCAN with spin–orbit coupling. A narrow gap or an overlap can change much with the method, and these results with it.", "Within 0.3 eV of their top, the valence bands have maxima at the zone-boundary point k = (0, 0, 1.5) (one valley, shared by 2 bands). Here k is in the reciprocal axes of the conventional cell. Valleys with a barrier of under 15 meV between them count as one.", "BoltzTraP2 interpolated the bands from 697 k-points that symmetry leaves distinct, and misses further points in and around the overlap by about 6 meV.", "If the real crystal has a gap, even HSE06 may leave it too narrow or closed, since the structure was relaxed without one, which can move the bonds that set it.", "The undoped crystal's own electrons and holes change the coefficient by 10 μV/K or more up to 10²¹ per cm³ at 300 K, up to 10²¹ at 600 K and up to 10²¹ at 900 K, and the second set's often at heavier doping and lower temperature too. Those values hang on the overlap, and on giving electrons and holes the same relaxation time.", "The undoped values hang on the overlap, and the coefficient above all on the assumption that electrons and holes have the same relaxation time. At 300, 600 and 900 K the two sets disagree even in its sign, so the bands alone don't settle it.", "The highest power factor is sought among the dopings of 10¹⁷ to 10²¹ per cm³ that give the coefficient the carriers' own sign, and leave the Fermi level within 0.5 eV of the overlap. At 300, 600 and 900 K it is still rising at one of those limits. At 300, 600 and 900 K its coefficient is under 100 μV/K in size, so the carriers' own conduction of heat would leave a poor thermoelectric."]}, "run_times": {"this_property": ["r²SCAN+SOC single point with band energies, 10 runs (8 atoms, 400 k-points): from 8 s (bands at 16 k-points) to 32 s (bands at 205 k-points) on 16 vCPUs (AMD EPYC), summing to 2.6 min.", "Gaussian-process model of a hybrid's correction to the bands, 3 runs: 1 to 2 s each on 4 vCPUs (AMD EPYC), summing to 4 s.", "HSE06+SOC single point with band energies, 2 runs (8 atoms, 50 k-points, light settings): 7.6 min (bands at 18 k-points) and 8.1 min (bands at 22 k-points) on 16 vCPUs (AMD EPYC).", "BoltzTraP2, band interpolation and Boltzmann transport (8 atoms, 7 bands, 697 irreducible k-points): 14 s on 4 vCPUs (AMD EPYC).", "BoltzTraP2, band interpolation and search for valleys (8 atoms, 7 bands, 697 irreducible k-points): 13 s on 4 vCPUs (AMD EPYC).", "Together these used 4.9 vCPU-hours."]}}